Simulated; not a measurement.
{"material": "amorphous SiO₂/largely crystalline HfO₂ with an oxide layer of 75% Pr and 25% Sr", "family": "dipole layers between amorphous silica and largely crystalline hafnia", "design": {"dopant": "Sr", "codopant": "Pr", "share": 75}, "added_cations_1e14_per_cm2": {"Pr": 5.44, "Sr": 1.81}, "method": "Learned potentials made this structure. NEP89 quenched the two films, and PET-MAD relaxed them, and then, with every mass set to 25 u, melted the middle of the stack at 5000 K, held it at 3200 K for 4.5 ps, cooled it to 1400 K in 9 ps and then to 100 K, and relaxed it. r²SCAN in our DFT code at 500 eV (PAW, Γ point, dipole correction) then relaxed it for up to 12 steps, towards 0.12 eV/Å. Atoms tagged 0 stayed where the potentials put them, and those tagged 2 moved as one body. The undoped stacks' and crystalline oxides' values were calculated beforehand in our DFT code, with the same PAW files. A threshold shift is the vacuum step of a blank, which is the same stack with a layer of HfO₂, less this stack's. The learned potential is poor for open 4f shells, so it melted La in place of Pr, and only the DFT relaxation tells the two apart. There Pr is trivalent, with its 4f electrons held in the core, so their levels are left out of the gap.", "check_against_measurements": "This method missed its check: for six elements, differences between mean shifts were 0.32 V off, where 0.25 was allowed and predicting no change gives 0.44. That supports a large change's direction, and not its size. The other quantities are unchecked. No measured shift was compared for Pr. Measured with Sr alone, in other stacks: the most negative of five caps of unknown dose (Kirsch et al., Applied Physics Letters, 2008), whose shifts were 0.25 to 0.6 V in size (Sivasubramani et al., VLSI Symposium 2007).", "limits": "There is no silicon channel, gate metal or fixed charge, and the layer was put at the interface by hand. The potentials have no explicit long-range electrostatics. PET-MAD's energies favour large dipoles more than r²SCAN's do, so it probably exaggerates differences between layers. The slab's free faces can set its gap. The melt's height is fixed by an assumed volume for each oxide, which the added thickness mostly repeats.", "note": "This is one small glass. Its step scatters from glass to glass by 0.6 to 1.2 V, depending on the layer, so only the mean of many is a prediction. A state's shares are as our DFT code divides it among the atoms, and another division would give other shares.", "caution": "Some of these results are doubtful; see the notes after them.", "zero_of_the_shifts": "The blank only adds HfO₂ to HfO₂, which should shift nothing, yet its vacuum step lies 0.26 ± 0.05 V from that of the stack with no layer, for an unknown cause. So the zero of these shifts is unsure by about that much, and those from the blank were mostly more negative than the measured ones.", "threshold_shift_of_all_cells_V": {"mean": -0.801, "standard_error": 0.067, "cells": 128, "mean_from_the_stack_with_no_layer": -0.536}, "r2SCAN": {"vacuum_step_hafnia_less_silica_eV": -0.576, "slab_gap_eV": 4.032, "highest_filled_state_shares": {"O": 0.95, "Si": 0.0, "Hf": 0.04, "Sr": 0.0, "Pr": 0.01}, "lowest_empty_state_shares": {"O": 0.59, "Si": 0.03, "Hf": 0.06, "Sr": 0.09, "Pr": 0.23}, "threshold_shift_V": -0.775, "largest_force_left_eV_per_angstrom": 0.115, "dopants": {"Pr": {"effective_coordination_number": 5.22, "oxygen_bond_angstrom": 2.376, "share_of_its_oxygens_on_Si": 0.33, "share_of_its_oxygens_on_Hf": 0.67}, "Sr": {"effective_coordination_number": 5.49, "oxygen_bond_angstrom": 2.547, "share_of_its_oxygens_on_Si": 0.62, "share_of_its_oxygens_on_Hf": 0.25}}, "Si_O_Si_bridges": 43, "oxygens_on_one_Si": 10, "O_O_bonds": 0}, "structure_from_the_learned_potentials": {"cell_angstrom": [10.5, 10.5, 29.0], "elements": "O O O O Si O O Si O Si O Si O O O O O Si Si O O Si Si Si O Si O O O Si O O O Si Si O O O Si O Si O O Si O Si O O Si O O O O O Si O O O O O O Si O Si Si O O O Si O O Si O O Hf O O O O O Hf O Hf Hf O O O Hf Hf O Hf Hf O O Hf Hf O O O O O O O O O Hf O O Hf Hf O O O O O O O Hf O O O Hf Hf Hf O Hf Hf O O O Hf O O O Hf O O O Hf O Hf O Hf O Sr Pr O Pr Sr O O Pr Pr Pr O O O O O O Pr O O", "tags": "1110101011001110101010100111111101010000011100000000000110011100111100011122121222121121222221111111221212212122121121211121112222122112211121221111111111111111111", "positions_angstrom": [[5.478, 6.44, 14.106], [7.926, 8.126, 9.83], [9.698, 2.453, 11.95], [5.884, 2.443, 5.484], [0.44, 2.935, 10.975], [0.564, 1.267, 5.399], [8.404, 1.961, 9.816], [8.22, 1.629, 8.284], [8.943, 5.885, 9.002], [3.725, 5.429, 10.492], [4.979, 0.571, 7.249], [3.121, 4.092, 7.667], [5.333, 9.913, 12.504], [0.823, 9.31, 10.052], [1.275, 8.118, 12.501], [8.508, 2.124, 5.244], [9.458, 9.317, 11.795], [9.2, 8.319, 5.861], [1.507, 8.227, 9.039], [8.0, 7.351, 5.255], [5.582, 0.682, 9.976], [5.835, 0.018, 8.502], [8.556, 8.056, 11.357], [1.862, 1.843, 8.761], [3.276, 1.653, 5.615], [4.464, 7.777, 9.017], [0.135, 4.474, 10.556], [3.131, 4.99, 9.031], [9.524, 6.684, 11.367], [5.551, 5.451, 15.443], [7.486, 3.842, 11.43], [0.893, 6.769, 9.449], [7.012, 6.582, 7.532], [10.162, 5.927, 10.046], [3.934, 6.487, 6.154], [3.059, 8.381, 9.545], [9.583, 1.3, 7.481], [5.411, 6.386, 5.459], [4.66, 1.943, 6.434], [0.157, 7.94, 5.212], [6.974, 6.236, 5.931], [1.101, 0.222, 12.506], [3.145, 1.904, 9.753], [8.109, 2.407, 11.332], [1.915, 0.639, 7.67], [9.534, 1.0, 5.877], [1.792, 3.168, 7.799], [2.84, 7.321, 5.295], [8.152, 7.243, 8.492], [7.395, 0.229, 8.096], [2.162, 9.77, 5.409], [4.149, 7.168, 7.595], [7.429, 4.682, 5.613], [3.195, 5.057, 6.379], [1.643, 8.293, 5.792], [4.328, 3.999, 11.028], [4.857, 6.624, 10.135], [9.048, 9.944, 5.61], [7.467, 2.858, 7.526], [7.429, 7.802, 12.447], [2.814, 5.973, 11.682], [5.646, 0.694, 11.606], [4.41, 3.12, 7.523], [1.981, 0.748, 6.024], [3.424, 2.66, 11.172], [0.576, 1.926, 9.732], [5.546, 8.942, 8.772], [1.896, 2.994, 11.741], [7.337, 3.072, 5.918], [9.196, 7.953, 7.464], [1.437, 8.235, 7.389], [0.627, 9.4, 11.736], [8.672, 6.314, 16.83], [0.469, 8.475, 20.104], [2.233, 0.483, 23.36], [0.481, 6.881, 23.784], [0.934, 1.933, 16.517], [2.236, 9.729, 21.776], [8.991, 0.912, 18.429], [5.734, 9.737, 21.772], [9.232, 0.484, 23.358], [5.734, 7.21, 21.973], [9.405, 9.758, 19.543], [5.733, 0.486, 23.357], [9.294, 3.649, 17.826], [6.321, 0.823, 15.301], [5.733, 1.96, 21.967], [2.482, 3.723, 16.297], [7.484, 8.323, 22.256], [7.484, 4.441, 23.729], [5.733, 5.736, 23.361], [0.485, 3.069, 22.258], [3.984, 4.44, 23.733], [0.212, 3.174, 20.105], [9.126, 4.589, 15.766], [0.242, 2.045, 18.35], [4.2, 4.589, 15.553], [5.791, 8.663, 17.904], [9.124, 8.553, 17.978], [3.816, 2.046, 16.638], [0.483, 4.439, 23.729], [9.234, 7.205, 21.963], [3.659, 0.365, 19.388], [7.486, 6.883, 23.783], [0.464, 5.688, 19.352], [7.484, 3.073, 22.255], [2.233, 7.202, 21.97], [5.682, 3.553, 18.072], [3.982, 8.321, 22.26], [9.208, 4.547, 19.665], [7.484, 9.691, 23.731], [0.482, 9.688, 23.727], [7.463, 5.935, 19.354], [2.233, 1.952, 21.968], [2.468, 8.508, 17.792], [4.003, 8.502, 20.195], [3.981, 6.882, 23.788], [5.787, 4.684, 19.694], [9.234, 1.955, 21.969], [8.967, 2.688, 15.203], [4.062, 3.311, 20.174], [3.802, 7.709, 16.505], [3.983, 3.072, 22.258], [7.426, 7.43, 18.046], [6.0, 0.951, 18.694], [2.265, 9.43, 19.614], [2.233, 5.732, 23.362], [5.733, 4.488, 21.774], [3.983, 1.632, 23.784], [3.985, 9.69, 23.733], [4.268, 2.085, 18.566], [7.482, 1.634, 23.782], [9.231, 9.732, 21.773], [7.528, 3.448, 20.181], [5.55, 9.717, 19.585], [9.234, 4.482, 21.772], [0.483, 1.63, 23.787], [0.797, 0.339, 19.272], [2.432, 4.846, 19.517], [4.157, 5.806, 19.674], [9.233, 5.735, 23.355], [7.471, 8.812, 19.98], [0.484, 8.318, 22.255], [2.236, 4.481, 21.777], [3.777, 7.996, 12.87], [7.319, 2.009, 17.003], [9.397, 5.501, 13.972], [7.354, 5.479, 12.909], [6.662, 9.075, 14.446], [2.401, 7.109, 15.203], [4.38, 1.706, 12.088], [0.599, 6.91, 17.395], [1.158, 5.995, 13.515], [4.209, 1.04, 14.684], [2.334, 2.845, 14.458], [4.304, 9.109, 15.216], [5.644, 6.542, 16.686], [7.125, 1.292, 12.018], [2.54, 5.586, 17.58], [6.95, 4.605, 15.269], [0.382, 1.738, 14.273], [2.255, 3.137, 18.37], [0.669, 4.803, 15.806]]}, "structure_after_r2SCAN": {"cell_angstrom": [10.5, 10.5, 29.0], "elements": "O O O O Si O O Si O Si O Si O O O O O Si Si O O Si Si Si O Si O O O Si O O O Si Si O O O Si O Si O O Si O Si O O Si O O O O O Si O O O O O O Si O Si Si O O O Si O O Si O O Hf O O O O O Hf O Hf Hf O O O Hf Hf O Hf Hf O O Hf Hf O O O O O O O O O Hf O O Hf Hf O O O O O O O Hf O O O Hf Hf Hf O Hf Hf O O O Hf O O O Hf O O O Hf O Hf O Hf O Sr Pr O Pr Sr O O Pr Pr Pr O O O O O O Pr O O", "tags": "1110101011001110101010100111111101010000011100000000000110011100111100011122121222121121222221111111221212212122121121211121112222122112211121221111111111111111111", "positions_angstrom": [[5.479, 6.606, 13.953], [7.9, 8.136, 9.807], [9.66, 2.565, 11.876], [5.884, 2.443, 5.484], [0.433, 2.982, 10.912], [0.564, 1.267, 5.399], [8.408, 1.947, 9.806], [8.22, 1.629, 8.284], [8.952, 5.89, 8.981], [3.71, 5.432, 10.467], [4.979, 0.571, 7.249], [3.121, 4.092, 7.667], [5.324, 9.951, 12.484], [0.836, 9.442, 9.948], [1.26, 8.223, 12.326], [8.508, 2.124, 5.244], [9.448, 9.428, 11.663], [9.2, 8.319, 5.861], [1.512, 8.285, 9.03], [8.0, 7.351, 5.255], [5.584, 0.695, 9.968], [5.835, 0.018, 8.502], [8.571, 8.13, 11.319], [1.862, 1.843, 8.761], [3.276, 1.653, 5.615], [4.462, 7.783, 9.014], [0.176, 4.531, 10.513], [3.117, 5.0, 9.011], [9.533, 6.753, 11.32], [5.48, 5.621, 15.282], [7.427, 3.916, 11.262], [0.893, 6.835, 9.437], [7.012, 6.582, 7.532], [10.173, 5.979, 10.018], [3.934, 6.487, 6.154], [3.068, 8.401, 9.546], [9.583, 1.3, 7.481], [5.411, 6.386, 5.459], [4.66, 1.943, 6.434], [0.157, 7.94, 5.212], [6.974, 6.236, 5.931], [1.059, 0.35, 12.417], [3.163, 1.886, 9.722], [8.067, 2.492, 11.274], [1.915, 0.639, 7.67], [9.534, 1.0, 5.877], [1.792, 3.168, 7.799], [2.84, 7.321, 5.295], [8.152, 7.243, 8.492], [7.395, 0.229, 8.096], [2.162, 9.77, 5.409], [4.149, 7.168, 7.595], [7.429, 4.682, 5.613], [3.195, 5.057, 6.379], [1.643, 8.293, 5.792], [4.329, 4.004, 10.99], [4.857, 6.617, 10.117], [9.048, 9.944, 5.61], [7.467, 2.858, 7.526], [7.471, 7.882, 12.43], [2.78, 5.981, 11.623], [5.649, 0.73, 11.597], [4.41, 3.12, 7.523], [1.981, 0.748, 6.024], [3.423, 2.668, 11.129], [0.554, 1.95, 9.692], [5.542, 8.945, 8.764], [1.895, 2.984, 11.651], [7.337, 3.072, 5.918], [9.196, 7.953, 7.464], [1.437, 8.235, 7.389], [0.614, 9.519, 11.636], [8.472, 6.545, 16.508], [0.32, 8.677, 19.719], [2.094, 0.689, 22.992], [0.342, 7.088, 23.417], [0.907, 2.12, 16.231], [2.097, 9.936, 21.408], [8.861, 1.115, 18.069], [5.595, 9.943, 21.405], [9.093, 0.69, 22.99], [5.594, 7.416, 21.606], [9.27, 9.978, 19.2], [5.594, 0.693, 22.989], [9.099, 3.803, 17.55], [6.241, 0.78, 15.19], [5.594, 2.166, 21.599], [2.299, 4.09, 16.008], [7.345, 8.53, 21.888], [7.345, 4.647, 23.362], [5.594, 5.942, 22.993], [0.346, 3.275, 21.89], [3.845, 4.646, 23.365], [0.084, 3.376, 19.764], [8.969, 4.756, 15.579], [0.108, 2.258, 18.031], [4.022, 4.965, 15.337], [5.736, 8.933, 17.553], [8.986, 8.789, 17.621], [3.634, 2.365, 16.177], [0.344, 4.645, 23.362], [9.095, 7.411, 21.596], [3.484, 0.551, 18.824], [7.347, 7.09, 23.415], [0.311, 5.884, 19.036], [7.345, 3.28, 21.888], [2.094, 7.408, 21.602], [5.532, 3.774, 17.688], [3.843, 8.528, 21.892], [9.054, 4.765, 19.343], [7.345, 9.897, 23.363], [0.343, 9.895, 23.359], [7.347, 6.128, 19.08], [2.094, 2.158, 21.601], [2.26, 8.666, 17.462], [3.862, 8.748, 19.825], [3.842, 7.088, 23.42], [5.658, 4.879, 19.334], [9.095, 2.161, 21.601], [8.854, 2.817, 15.003], [3.924, 3.497, 19.799], [3.528, 7.602, 16.318], [3.844, 3.279, 21.89], [7.279, 7.646, 17.787], [5.826, 1.221, 18.402], [2.12, 9.65, 19.245], [2.094, 5.939, 22.994], [5.594, 4.694, 21.407], [3.844, 1.838, 23.416], [3.846, 9.897, 23.366], [4.085, 2.332, 18.139], [7.343, 1.84, 23.414], [9.092, 9.939, 21.405], [7.378, 3.632, 19.817], [5.403, 9.96, 19.21], [9.095, 4.688, 21.404], [0.344, 1.836, 23.42], [0.641, 0.567, 18.963], [2.299, 5.076, 19.231], [4.035, 6.017, 19.393], [9.094, 5.941, 22.988], [7.339, 9.005, 19.638], [0.345, 8.525, 21.888], [2.096, 4.687, 21.409], [3.671, 8.05, 12.729], [7.19, 2.216, 16.752], [9.263, 5.475, 13.732], [7.24, 5.57, 12.74], [6.582, 8.962, 14.491], [2.161, 7.203, 14.958], [4.353, 1.722, 12.082], [0.355, 7.181, 17.14], [1.023, 5.983, 13.342], [4.18, 0.836, 14.578], [1.715, 3.737, 14.113], [4.146, 9.067, 15.044], [5.588, 6.672, 16.551], [7.097, 1.39, 12.0], [2.481, 5.891, 17.306], [6.794, 4.667, 15.079], [0.263, 1.961, 14.074], [2.106, 3.418, 18.042], [0.416, 5.171, 15.853]]}, "notes_on_the_results": {"known_limit": "Where our DFT code holds a lanthanide's 4f shell in the core, it uses pslibrary's PAW files with an added f projector. That projector was set by agreement with VASP, so a repeat in VASP isn't wholly independent. "}, "run_times": ["melt and quench of 2 cells with the learned potential PET-MAD, 64 runs (163 atoms): 2,326 to 5,967 s each on 4 vCPUs (AMD EPYC, Intel Xeon).", "r²SCAN relaxation in our DFT code, 128 runs (163 atoms): 181 to 1,067 s each on 16 vCPUs (AMD EPYC, Intel Xeon).", "HSE06 single point in our DFT code, 4 runs (163 atoms): 485 to 1,467 s each on 16 vCPUs (AMD EPYC, Intel Xeon)."]}